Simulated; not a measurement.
{"formula": "ZnSb", "space_group": "Pbca", "property": "the elastic constants, and the bulk, shear and Young's moduli", "method": {"name": "small strains, starting from the crystal as relaxed in AM05", "program": "VASP 6.6.1", "run_in": "AM05", "as_run": ["VASP strained the relaxed crystal, in AM05."], "in_general": "The cell is strained slightly along each independent direction, its atoms are relaxed, and the elastic constants are read from the stresses, in the ground state's own method and magnetic order. The moduli are Hill's means for a dense polycrystal at 0 K. They say how a perfect crystal gives at first, and nothing of when it yields or breaks. Our DFT code, VASP or ABINIT gives the forces and stresses, and our own scripts fit the constants to them. Outside our DFT code they also relax the atoms, and they correct VASP's stress for its cutoff."}, "notes": ["VASP strained the relaxed crystal, in AM05."], "values": {"bulk_modulus_in_GPa": 53, "shear_modulus_in_GPa": 31, "Young's_modulus_in_GPa": 79}, "structure": {"cell": {"a": 6.163, "b": 7.693, "c": 8.083}, "sites": [["Zn", "8c", 0.0397, 0.1049, 0.1268], ["Sb", "8c", 0.1426, 0.5839, 0.8901]], "relaxed_in": "AM05", "starting_structure": "a measured one from the Crystallography Open Database"}, "notes_on_the_results": {"notes": ["Elastic constants in GPa (atoms relaxed under strains of about 1%, x along a and y in the plane of a and b): C₁₁ = 94.3, C₁₂ = 32.5, C₁₃ = 32.2, C₂₂ = 104, C₂₃ = 29.7, C₃₃ = 94.4, C₄₄ = 20.1, C₅₅ = 41.9, C₆₆ = 33.6.", "A polycrystal, by Hill's mean: bulk modulus 53.5 GPa, shear modulus 31.4 GPa, Young's modulus 78.8 GPa, Poisson's ratio 0.25."]}, "run_times": {"this_calculation": ["The learned potential PET-OMat, finite-difference Hessian to precondition DFT's relaxation, 6 runs (16 atoms): 9 to 13 s each on 4 vCPUs (Intel Xeon), summing to 62 s.", "VASP, AM05 relaxation in a fixed cell for the elastic constants, 6 runs (16 atoms, 560 k-points): from 29 min (4 steps) to 1.8 h (6 steps) on 32 vCPUs, summing to 5.1 h.", "Together these used 165 vCPU-hours."]}}